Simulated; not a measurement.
{"material": "amorphous SiO₂/largely crystalline HfO₂ with an oxide layer of 75% Yb and 25% Ba", "family": "dipole layers between amorphous silica and largely crystalline hafnia", "design": {"dopant": "Ba", "codopant": "Yb", "share": 75}, "added_cations_1e14_per_cm2": {"Ba": 1.81, "Yb": 5.44}, "method": "Learned potentials made this structure. NEP89 quenched the two films, and PET-MAD relaxed them, and then, with every mass set to 25 u, melted the middle of the stack at 5000 K, held it at 3200 K for 4.5 ps, cooled it to 1400 K in 9 ps and then to 100 K, and relaxed it. r²SCAN in VASP at 420 eV (PAW, Γ point, dipole correction) then relaxed it for up to 12 steps, towards 0.12 eV/Å. Atoms tagged 0 stayed where the potentials put them, and those tagged 2 moved as one body. A threshold shift is the vacuum step of a blank, which is the same stack with a layer of HfO₂, less this stack's. The learned potential is poor for open 4f shells, so it melted Lu in place of Yb, and only the DFT relaxation tells the two apart. There Yb is trivalent, with its 4f electrons held in the core, so their levels are left out of the gap. Our DFT code has no PAW file of Eu, Gd or Yb with 4f in the core, so VASP calculated these cells. The undoped ones are our DFT code's.", "check_against_measurements": "This method missed its check: for six elements, differences between mean shifts were 0.32 V off, where 0.25 was allowed and predicting no change gives 0.44. That supports a large change's direction, and not its size. The other quantities are unchecked. No measured shift was compared for Ba. No measured shift was compared for Yb.", "limits": "There is no silicon channel, gate metal or fixed charge, and the layer was put at the interface by hand. The potentials have no explicit long-range electrostatics. PET-MAD's energies favour large dipoles more than r²SCAN's do, so it probably exaggerates differences between layers. The slab's free faces can set its gap. The melt's height is fixed by an assumed volume for each oxide, which the added thickness mostly repeats.", "note": "This is one small glass. Its step scatters from glass to glass by 0.6 to 1.2 V, depending on the layer, so only the mean of many is a prediction. A state's shares are of its weight inside VASP's PAW spheres, and another division would give other shares.", "zero_of_the_shifts": "The blank only adds HfO₂ to HfO₂, which should shift nothing, yet its vacuum step lies 0.26 ± 0.05 V from that of the stack with no layer, for an unknown cause. So the zero of these shifts is unsure by about that much, and those from the blank were mostly more negative than the measured ones.", "threshold_shift_of_all_cells_V": {"mean": -0.688, "standard_error": 0.084, "cells": 128, "mean_from_the_stack_with_no_layer": -0.423}, "r2SCAN": {"vacuum_step_hafnia_less_silica_eV": -0.637, "slab_gap_eV": 3.898, "highest_filled_state_shares": {"O": 0.94, "Si": 0.0, "Hf": 0.06, "Ba": 0.0, "Yb": 0.0}, "lowest_empty_state_shares": {"O": 0.17, "Si": 0.0, "Hf": 0.74, "Ba": 0.01, "Yb": 0.07}, "threshold_shift_V": -0.314, "largest_force_left_eV_per_angstrom": 0.315, "dopants": {"Ba": {"effective_coordination_number": 6.77, "oxygen_bond_angstrom": 2.783, "share_of_its_oxygens_on_Si": 0.5, "share_of_its_oxygens_on_Hf": 0.64}, "Yb": {"effective_coordination_number": 5.09, "oxygen_bond_angstrom": 2.206, "share_of_its_oxygens_on_Si": 0.5, "share_of_its_oxygens_on_Hf": 0.54}}, "Si_O_Si_bridges": 40, "oxygens_on_one_Si": 16, "O_O_bonds": 0}, "structure_from_the_learned_potentials": {"cell_angstrom": [10.5, 10.5, 29.0], "elements": "O O O O Si O O Si O O O Si O O Si O O Si O O O O O O O O O O Si O Si O Si O O Si O Si O O O O Si O Si O O Si O O Si Si Si O O Si O O O O O Si Si O Si Si O Si Si Si O O O O O O O O O O Hf Hf Hf Hf Hf O Hf O O Hf Hf O O O O O O O O Hf O O O Hf Hf O Hf O O Hf Hf O Hf O O Hf O O O O O O Hf O O Hf Hf Hf O O Hf Hf Hf O Hf O O O O O O O O O O Ba O O Yb Yb Yb Ba Yb O O O O O Yb O O Yb O", "tags": "0100001010110000100011001011011001110111011010101010100011111110001101102121212122212111221212222211221212211112222121111221121121112222111112211111111111111111111", "positions_angstrom": [[1.927, 1.31, 7.628], [4.25, 9.112, 11.938], [3.949, 4.829, 5.857], [0.362, 1.265, 5.507], [1.901, 1.433, 5.995], [4.692, 8.739, 5.373], [4.026, 8.556, 15.909], [2.369, 4.428, 5.987], [9.215, 0.39, 11.609], [0.579, 6.617, 7.431], [2.107, 3.732, 14.211], [3.771, 7.787, 11.123], [9.398, 4.539, 7.208], [5.057, 4.369, 8.058], [8.849, 8.543, 6.053], [2.846, 0.21, 5.481], [1.265, 1.602, 12.916], [0.757, 1.27, 8.744], [10.086, 7.746, 5.331], [2.122, 8.178, 5.852], [7.192, 8.482, 9.892], [6.518, 4.949, 10.187], [7.41, 8.107, 5.42], [7.438, 3.297, 8.433], [5.432, 2.609, 10.008], [5.612, 6.641, 6.666], [4.416, 8.047, 9.604], [0.704, 10.282, 17.59], [5.364, 5.053, 6.627], [8.944, 4.115, 10.886], [1.278, 7.946, 12.629], [6.166, 9.104, 7.491], [8.04, 3.655, 6.956], [0.833, 3.969, 11.946], [0.41, 5.094, 9.553], [8.574, 7.995, 9.231], [9.86, 1.13, 7.94], [10.377, 9.945, 10.923], [3.889, 1.359, 11.488], [0.509, 2.586, 9.692], [2.357, 2.89, 5.433], [9.752, 8.68, 10.144], [2.701, 7.716, 15.338], [6.804, 4.389, 6.146], [0.028, 3.872, 10.545], [1.598, 4.3, 7.442], [6.24, 1.52, 16.321], [5.981, 8.136, 6.183], [7.754, 9.183, 12.942], [1.528, 5.65, 5.232], [5.23, 1.112, 10.667], [9.491, 1.085, 6.353], [6.1, 3.779, 9.16], [8.904, 10.156, 5.901], [3.611, 9.394, 7.679], [0.962, 7.053, 5.914], [4.708, 6.596, 11.698], [10.45, 7.337, 13.207], [8.629, 6.372, 9.486], [0.892, 0.116, 9.848], [2.197, 7.335, 11.386], [7.836, 0.251, 12.499], [0.805, 9.752, 16.026], [8.875, 8.168, 7.627], [4.966, 9.235, 8.57], [0.256, 5.11, 7.946], [4.403, 1.06, 14.21], [8.002, 5.437, 10.647], [3.306, 9.262, 6.079], [0.872, 3.063, 13.377], [5.214, 0.08, 9.431], [8.444, 2.309, 6.133], [2.664, 6.547, 23.706], [2.702, 5.17, 17.856], [2.66, 1.297, 23.709], [9.795, 9.731, 15.408], [6.162, 8.987, 23.764], [7.964, 4.532, 17.829], [4.409, 1.337, 21.754], [3.61, 7.549, 19.142], [9.662, 5.176, 22.234], [4.412, 2.59, 23.338], [0.913, 7.839, 23.336], [9.312, 4.047, 15.948], [7.911, 7.84, 23.336], [2.747, 10.305, 20.114], [1.05, 4.383, 18.946], [8.866, 5.842, 15.144], [7.911, 1.34, 21.754], [0.912, 2.589, 23.337], [7.96, 0.482, 16.041], [2.663, 8.987, 23.768], [2.958, 6.157, 15.35], [0.914, 4.061, 21.948], [0.908, 1.338, 21.752], [2.662, 3.738, 23.766], [9.661, 6.544, 23.706], [7.909, 6.589, 21.752], [4.285, 0.268, 18.184], [4.455, 9.325, 19.529], [6.16, 6.546, 23.706], [9.662, 3.735, 23.76], [8.647, 7.564, 19.0], [2.664, 10.426, 22.239], [5.808, 7.743, 16.408], [6.162, 1.297, 23.709], [6.162, 5.176, 22.235], [7.308, 3.667, 15.367], [2.808, 2.369, 17.092], [7.77, 9.327, 19.433], [10.076, 1.069, 18.505], [7.912, 9.312, 21.948], [6.162, 10.426, 22.239], [9.663, 8.984, 23.76], [6.163, 3.738, 23.763], [6.07, 3.879, 17.164], [4.41, 6.587, 21.749], [1.376, 8.2, 16.216], [5.493, 5.85, 17.336], [9.308, 1.983, 16.818], [6.167, 5.475, 20.05], [4.412, 4.06, 21.949], [4.412, 7.838, 23.336], [4.854, 3.475, 18.675], [7.255, 9.108, 15.895], [7.912, 2.59, 23.337], [5.908, 2.34, 14.348], [8.042, 5.76, 19.429], [4.412, 9.31, 21.95], [2.63, 4.849, 20.174], [2.761, 4.208, 16.056], [4.251, 5.646, 19.202], [9.664, 10.425, 22.237], [0.916, 9.312, 21.95], [2.662, 5.175, 22.236], [7.912, 4.062, 21.947], [0.971, 2.432, 19.147], [6.433, 7.024, 14.614], [6.155, 10.2, 20.201], [9.629, 10.239, 20.022], [4.705, 3.674, 15.629], [9.662, 1.293, 23.709], [0.911, 6.586, 21.752], [9.893, 5.132, 19.926], [0.942, 9.48, 12.089], [0.976, 8.18, 19.532], [2.391, 8.275, 13.81], [10.021, 3.313, 14.238], [7.143, 5.253, 13.851], [3.762, 0.703, 16.205], [8.792, 7.931, 14.488], [3.664, 4.22, 11.794], [6.36, 8.049, 11.744], [8.205, 0.121, 18.022], [7.657, 1.101, 13.924], [6.531, 0.712, 11.623], [5.871, 3.75, 13.014], [1.952, 0.062, 15.252], [3.342, 1.889, 19.195], [0.513, 4.375, 16.982], [7.728, 6.27, 12.022], [2.842, 0.208, 12.946], [6.123, 8.484, 18.332]]}, "structure_after_r2SCAN": {"cell_angstrom": [10.5, 10.5, 29.0], "elements": "O O O O Si O O Si O O O Si O O Si O O Si O O O O O O O O O O Si O Si O Si O O Si O Si O O O O Si O Si O O Si O O Si Si Si O O Si O O O O O Si Si O Si Si O Si Si Si O O O O O O O O O O Hf Hf Hf Hf Hf O Hf O O Hf Hf O O O O O O O O Hf O O O Hf Hf O Hf O O Hf Hf O Hf O O Hf O O O O O O Hf O O Hf Hf Hf O O Hf Hf Hf O Hf O O O O O O O O O O Ba O O Yb Yb Yb Ba Yb O O O O O Yb O O Yb O", "tags": "0100001010110000100011001011011001110111011010101010100011111110001101102121212122212111221212222211221212211112222121111221121121112222111112211111111111111111111", "positions_angstrom": [[1.927, 1.31, 7.628], [4.347, 9.008, 11.859], [3.949, 4.829, 5.857], [0.362, 1.265, 5.507], [1.901, 1.433, 5.995], [4.692, 8.739, 5.373], [4.31, 8.302, 15.702], [2.369, 4.428, 5.987], [9.357, 0.324, 11.472], [0.579, 6.617, 7.431], [2.272, 3.505, 14.143], [3.888, 7.684, 11.018], [9.398, 4.539, 7.208], [5.057, 4.369, 8.058], [8.849, 8.543, 6.053], [2.846, 0.21, 5.481], [1.391, 1.452, 12.786], [0.757, 1.27, 8.744], [10.086, 7.746, 5.331], [2.122, 8.178, 5.852], [7.273, 8.394, 9.974], [6.575, 4.929, 10.178], [7.41, 8.107, 5.42], [7.438, 3.297, 8.433], [5.473, 2.588, 9.992], [5.612, 6.641, 6.666], [4.473, 7.976, 9.508], [1.037, 10.083, 17.386], [5.364, 5.053, 6.627], [9.022, 4.077, 10.882], [1.42, 7.788, 12.475], [6.166, 9.104, 7.491], [8.04, 3.655, 6.956], [0.97, 3.898, 11.912], [0.458, 5.079, 9.549], [8.621, 7.941, 9.225], [9.86, 1.13, 7.94], [10.512, 9.842, 10.843], [4.015, 1.319, 11.51], [0.536, 2.559, 9.694], [2.357, 2.89, 5.433], [9.869, 8.578, 10.078], [2.97, 7.482, 15.14], [6.804, 4.389, 6.146], [0.113, 3.856, 10.545], [1.598, 4.3, 7.442], [6.545, 1.358, 16.166], [5.981, 8.136, 6.183], [7.953, 9.097, 12.821], [1.528, 5.65, 5.232], [5.334, 1.091, 10.659], [9.491, 1.085, 6.353], [6.105, 3.779, 9.155], [8.904, 10.156, 5.901], [3.611, 9.394, 7.679], [0.962, 7.053, 5.914], [4.81, 6.502, 11.622], [10.606, 7.136, 13.034], [8.679, 6.301, 9.378], [0.984, 0.064, 9.775], [2.313, 7.221, 11.212], [8.008, 0.156, 12.373], [1.1, 9.532, 15.84], [8.875, 8.168, 7.627], [4.966, 9.235, 8.57], [0.256, 5.11, 7.946], [4.672, 0.869, 14.077], [8.084, 5.39, 10.572], [3.306, 9.262, 6.079], [1.014, 2.905, 13.28], [5.258, 0.055, 9.436], [8.444, 2.309, 6.133], [3.081, 6.182, 23.417], [2.992, 5.042, 17.664], [3.077, 0.933, 23.42], [10.09, 9.506, 15.226], [6.579, 8.622, 23.476], [8.286, 4.256, 17.634], [4.826, 0.973, 21.466], [4.011, 7.285, 18.939], [10.08, 4.811, 21.946], [4.83, 2.226, 23.05], [1.33, 7.475, 23.047], [9.573, 3.878, 15.863], [8.328, 7.475, 23.047], [3.134, 9.987, 19.864], [1.419, 4.087, 18.757], [9.11, 5.692, 15.085], [8.328, 0.975, 21.465], [1.33, 2.225, 23.048], [8.229, 0.309, 15.877], [3.08, 8.623, 23.479], [3.234, 5.919, 15.109], [1.331, 3.696, 21.659], [1.325, 0.974, 21.464], [3.08, 3.374, 23.477], [10.078, 6.179, 23.418], [8.327, 6.225, 21.463], [4.653, 0.077, 17.993], [4.851, 9.07, 19.265], [6.578, 6.182, 23.418], [10.08, 3.371, 23.471], [9.02, 7.262, 18.737], [3.082, 10.061, 21.951], [6.092, 7.519, 16.186], [6.579, 0.933, 23.42], [6.579, 4.812, 21.947], [7.584, 3.473, 15.2], [3.102, 2.206, 17.015], [8.168, 9.018, 19.176], [10.378, 0.83, 18.307], [8.329, 8.948, 21.66], [6.579, 10.062, 21.95], [10.08, 8.619, 23.471], [6.58, 3.373, 23.474], [6.382, 3.625, 16.958], [4.827, 6.223, 21.461], [1.676, 7.982, 16.061], [5.813, 5.61, 17.09], [9.59, 1.767, 16.65], [6.55, 5.168, 19.793], [4.829, 3.696, 21.66], [4.829, 7.474, 23.048], [5.196, 3.23, 18.467], [7.512, 8.93, 15.689], [8.33, 2.226, 23.048], [6.164, 2.159, 14.182], [8.423, 5.482, 19.228], [4.829, 8.946, 21.661], [3.089, 4.364, 19.905], [3.023, 4.011, 15.926], [4.625, 5.377, 18.977], [10.081, 10.061, 21.948], [1.333, 8.948, 21.661], [3.08, 4.811, 21.947], [8.329, 3.698, 21.659], [1.255, 2.153, 18.958], [6.706, 6.876, 14.344], [6.561, 9.876, 19.937], [10.005, 9.91, 19.764], [4.954, 3.431, 15.466], [10.08, 0.929, 23.42], [1.328, 6.222, 21.463], [10.261, 4.81, 19.692], [1.072, 9.344, 12.002], [1.378, 7.908, 19.184], [2.556, 8.058, 13.649], [10.15, 3.16, 14.104], [7.486, 5.036, 13.703], [4.043, 0.577, 16.065], [9.004, 7.76, 14.32], [3.812, 4.153, 11.876], [6.454, 7.908, 11.856], [8.556, -0.165, 17.797], [7.918, 0.974, 13.806], [6.668, 0.695, 11.581], [6.131, 3.596, 12.888], [2.248, -0.139, 15.073], [3.708, 1.671, 19.093], [0.837, 4.116, 16.806], [7.896, 6.23, 11.944], [2.988, 0.068, 12.88], [6.482, 8.201, 18.078]]}, "run_times": ["melt and quench of 2 cells with the learned potential PET-MAD, 64 runs (163 atoms): 3,443 to 9,035 s each on 4 vCPUs (AMD EPYC, Intel Xeon).", "r²SCAN relaxation in VASP, 128 runs (163 atoms): 1,469 to 5,126 s each on 16 vCPUs (AMD EPYC, Intel Xeon).", "HSE06 single point in VASP, 4 runs (163 atoms): 1,320 to 2,649 s each on 16 vCPUs (AMD EPYC, Intel Xeon)."]}